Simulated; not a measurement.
{"formula": "CrPd6Pt2", "space_group": "P-1", "property": "orbital make-up of the electronic states", "method": {"name": "r²SCAN, with Löwdin's projections of the states", "program": "our DFT code", "known_error": "In our tests on 61 crystals, our DFT code and VASP agreed within 0.05 eV on a centre and 1 point on a share nine times in ten, but another choice of orbitals often changes a share by 10 to 60% of itself, and typically moves a centre by 0.1 eV, or by 0.3 for an early metal's d and 0.7 for a metal's p."}, "notes": ["Our DFT code projects the states on free atoms' orbitals, made orthogonal by Löwdin's method, and our own script averages over energy, so counts and shares are approximate.", "A shell's centre is the mean energy of the middle 80% of its filled states, over all its element's atoms, and its marks are the means around their 10% and 90% points. Its count includes its share of the bonds, so a formally empty shell has one too.", "Energies are from the Fermi level, and states are counted down to −12 eV, or −17 for Cr 3d. A shell may have gaps between its marks, so its centre is a mean and needn't be a level. Weight in a distant band can pull a mark far out, and the centre too.", "Densities of states are of both spins, and are converged to about 5%, except beside narrow peaks and in dips. Those at the Fermi level are averaged over about 0.1 eV, so beside a steep edge they take in its tail.", "The rest of the states lies in shells that aren't named, such as most elements' outer s, or in no orbital, as between the atoms. Most metals' empty p shells aren't projected on, so their neighbours' counts and shares take in part of that weight.", "These states are calculated without spin–orbit coupling, which would split Pt 5d.", "The remaining notes are on the crystal's structure and ground state.", "r²SCAN puts the magnetic metals Cr, Fe and Co too low in energy beside many of their compounds, so one that has been made can seem unstable, most of all where that element is among its competing phases.", "r²SCAN can give a metal moments that are too large, or that the real one lacks, and can choose the wrong order."], "values": {"filled_shells": {"Cr 3d": {"electrons_per_atom": 4.8, "centre_eV": -1.97, "lower_mark_eV": -4.6, "upper_mark_eV": -0.4}, "Pd 4d": {"electrons_per_atom": 9.3, "centre_eV": -2.69, "lower_mark_eV": -4.9, "upper_mark_eV": -0.6}, "Pt 5d": {"electrons_per_atom": 8.9, "centre_eV": -3.26, "lower_mark_eV": -5.3, "upper_mark_eV": -0.7}}, "states_at_the_fermi_level_per_eV_per_atom": 1.4, "mean_states_per_eV_per_atom_in_ranges_from_the_fermi_level": {"−1.5 to 0 eV": 1.57, "−0.3 to 0 eV": 1.61, "0 to 0.3 eV": 1.07, "0 to 1.5 eV": 0.49}, "shares_at_the_fermi_level_percent": {"Pd 4d": 60, "Pt 5d": 23, "Cr 3d": 11, "the rest": 5}, "states_at_the_fermi_level_per_eV_per_atom_of_its_element": {"Cr 3d": 1.43, "Pd 4d": 1.27, "Pt 5d": 1.47}}, "structure": {"cell": {"a": 4.773, "b": 4.761, "c": 6.204, "alpha": 75.05, "beta": 83.01, "gamma": 80.12}, "sites": [["Cr", "1a", 0, 0, 0], ["Pd", "2i", 0.1106, 0.5567, 0.7787], ["Pd", "2i", 0.2232, 0.1116, 0.5551], ["Pd", "2i", 0.33, 0.6681, 0.3287], ["Pt", "2i", 0.4456, 0.219, 0.1072]], "relaxed_in": "r²SCAN", "starting_structure": "a calculated one from the Alexandria database"}, "ground_state": {"method": "r²SCAN", "program": "our DFT code", "energy_above_hull_meV_per_atom": 21, "magnetic_order": "antiferromagnetic"}, "notes_on_the_results": {"notes": ["Within 1.5 eV of the Fermi level the density of states, per eV and atom and averaged over about 0.1 eV, is highest (1.84) at the lower end of that range. Within 1.5 eV of the Fermi level it is lowest (0.28) at +0.90 eV."]}, "run_times": {"this_property": ["Our DFT code, r²SCAN single point with density of states (18 atoms, 180 k-points, 1,210-point k-mesh for the density of states, spin-polarised): 6.6 min on 16 vCPUs (Intel Xeon)."]}}